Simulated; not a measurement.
{"formula": "Ge2SiO6", "space_group": "C2/c", "property": "surface energy and band edges", "of": {"face": "(1 1 0)", "termination": "O, with Ge at 0.69 Å beneath it as cut"}, "method": {"name": "r²SCAN on a slab, with HSE06 for the band edges that are marked so", "program": "dft", "known_error": "In our tests on ten faces, ionisation energies were on average 0.4 eV off in HSE06 and 0.8 in r²SCAN, and up to 1.1 and 1.7 too low (MgO), and seven faces' affinities 0.3 and 0.4 eV off on average, and up to 0.9 and 1.2; the surface energy is untested."}, "notes": ["The band edges are the crystal's own, and leave out the face's states in the gap.", "The cut breaks 5.3 Ge–O (1.74 Å) bonds per nm², for the two new faces together.", "The slab is bare and stoichiometric. A learned potential (PET-OMat) chose its cut and starting positions, from which r²SCAN relaxed it, with its middle held. A reconstruction may have been missed.", "The remaining notes are on the crystal's structure and ground state.", "The crystal's structure is within 0.1 Å of space group Ibam.", "The gap in r²SCAN is typically 20 to 30% too narrow, by our tests."], "caution": "Some of these results are doubtful; see the notes after them.", "structure": {"cell": {"a": 10.689, "b": 11.198, "c": 5.162, "beta": 118.77}, "sites": [["Ge", "8f", 0.2495, 0.0839, 0.378], ["Si", "4e", 0, 0.2509, 0.25], ["O", "8f", 0.0983, 0.3329, 0.537], ["O", "8f", 0.0989, 0.169, 0.1604], ["O", "8f", 0.2485, 0.0496, 0.7076]], "relaxed_in": "r²SCAN", "starting_structure": "a calculated one from the Alexandria database", "slab": {"atoms": 54, "thickness_A": 21.6, "surface_cell": {"a": 5.16, "b": 7.74, "gamma": 70.6}}}, "values": {"surface_energy_J_per_m2": 0.73, "ionisation_energy_eV": 8.22, "electron_affinity_eV": 3.56, "ionisation_energy_hse06_eV": 9.11, "electron_affinity_hse06_eV": 3.21, "gap_at_face_eV": 4.29, "empty_surface_states_below_conduction_bottom_eV": 0.37, "tensile_surface_stress_averaged_over_directions_N_per_m": 1.1, "outer_atoms_move_out_from_slab_middle_A": {"O": -0.5}}, "ground_state": {"method": "r²SCAN", "program": "dft", "energy_above_hull_meV_per_atom": 76, "magnetic_order": "none"}, "notes_on_the_results": {"notes": ["Relaxing forms new Ge–O bonds of 1.80 Å in place of severed ones.", "It moves O atoms by up to 2.3 Å, so the values are of a face that has rearranged, and may no longer end as it was cut.", "The surface energy isn't converged with thickness: a thinner slab gives 0.96 J/m².", "The surface stress isn't converged with thickness: a thinner slab gives 0.2 N/m."]}, "run_times": {"this_property": ["The learned potential PET-OMat, first guess at the structure, which DFT may not use (18 atoms): 9 s on 4 vCPUs (Intel Xeon).", "The learned potential PET-OMat, screening and relaxations of candidate slabs, 4 runs: from 2.8 min (at most 128 atoms, 1 face) to 15 min (at most 128 atoms, 13 faces) on 16 vCPUs, summing to 25 min.", "r²SCAN relaxation in a fixed cell (36 atoms, 12 k-points, cell with vacuum, 5 steps): 98 s on 4 vCPUs (AMD EPYC 7R43).", "r²SCAN single point, 3 runs: from 12 s (18 atoms, 48 k-points) to 31 s (36 atoms, 12 k-points, cell with vacuum) on 4 vCPUs (Intel Xeon), summing to 60 s.", "r²SCAN relaxation in a fixed cell, 5 runs (cell with vacuum): from 28 s (54 atoms, 8 k-points, 6 steps) to 83 s (90 atoms, 9 k-points, 10 steps) on 16 vCPUs (AMD EPYC), summing to 4.6 min.", "r²SCAN single point, 6 runs (cell with vacuum): from 14 s (54 atoms, 6 k-points) to 33 s (90 atoms, 8 k-points) on 16 vCPUs (AMD EPYC), summing to 2.3 min.", "r²SCAN single point, 2 runs: 14 s (36 atoms, 6 k-points, cell with vacuum) and 15 s (18 atoms, 54 k-points) on 4 vCPUs (AMD EPYC).", "r²SCAN single point with band energies, 3 runs (cell with vacuum): from 39 s (54 atoms, 12 k-points, bands at 29 k-points) to 71 s (90 atoms, 9 k-points, bands at 20 k-points) on 16 vCPUs (AMD EPYC), summing to 2.8 min.", "r²SCAN single point with band energies, 2 runs (18 atoms, bands at 1 k-point): 7 s (18 k-points) and 9 s (36 k-points) on 4 vCPUs (AMD EPYC).", "HSE06 single point with band energies (18 atoms, 18 k-points, bands at 1 k-point): 11 s on 16 vCPUs (AMD EPYC).", "HSE06 single point, 2 runs (6 k-points, cell with vacuum): 27 s (36 atoms) and 87 s (54 atoms) on 16 vCPUs (AMD EPYC).", "Together these used 10 vCPU-hours.", "These runs were for 3 cuts of its faces together."]}}